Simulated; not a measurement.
{"material": "amorphous Si₈₂H₁₃C₅ at 2.339 g/cm³", "family": "covalent amorphous films", "design": {"base": "Si", "second": "C", "second_percent": 5, "third": "H", "third_percent": 13, "fourth": null, "fourth_percent": 0, "packing": 102}, "nominal_atomic_percent": {"C": 5.0, "H": 13.0, "Si": 82.0}, "method": "One cell of this glass, which learned potentials quenched from the melt and DFT then relaxed. One cell's values scatter about the glass's. Springs hindered gas molecules from forming while it was hot, and where there is Si they also hinder any O from bonding to C or H. The density is an input. So fast a quench leaves far more dangling bonds than a real film has, and the composition may really crystallise or unmix. VASP then calculated the cells in r²SCAN+rVV10 at one k-point, without spin. A cell counts as relaxed if no force is over 0.15 eV/Å. A learned potential proposes how the ions follow a strain or a field, and directions in which it slides are pinned. That can leave one cell's modulus a fifth too high. The moduli are Voigt's averages, an upper bound. Neighbours are counted within 0.4 Å of the sum of their covalent radii but not across four-membered rings, and their means are over the atoms other than hydrogen. The mean bond length averages each kind of bond's median, and leaves out bonds to hydrogen. The formation energy is from the elements' crystals and molecules, whose runs had their own cutoff and k-meshes, with no correction. The electrons' responses are plain r²SCAN's. The spectrum is of independent electrons on a finer mesh, with the empty bands raised by HSE06's shift. The index is at 633 nm, from ε∞ in a finite field, with that spectrum's dispersion. A defect's absorption can pull a cell's index below √ε∞.", "check_against_measurements": {"summary": "Against measurements on deposited films, at their measured densities, this method's mean error, and its root-mean-square error in a change, were: Young's modulus 15% high and 31% (9 cases, and 4 with no value); index 31% high and 76% (10 cases, and 7 with no value); dielectric constant κ 4% low and 23% (13 cases, and 1 with no value). Over amorphous materials of all sorts, they were 1% high and 2% for 50 bond lengths, and 1% high and 13% for 53 coordination numbers. The index did no better than predicting no change. No formation energy or thermal conductivity was compared.", "properties": {"Young's modulus": {"bar": "missed, with an error in a change of 31%, against a bar of 22% and 143% for predicting no change", "least_change_taken_as_resolved": "37%"}, "dielectric constant κ": {"bar": "missed, with an error in a change of 23%, against a bar of 15% and 40% for predicting no change", "least_change_taken_as_resolved": "27%"}, "mean bond length": {"bar": "missed, with an error in a change of 2.7% among films, against a bar of 2% and 22% for predicting no change", "least_change_taken_as_resolved": "4%"}, "mean coordination number": {"bar": "missed, with an error in a change of 13% (15% among films), against a bar of 10% and 69% for predicting no change", "least_change_taken_as_resolved": "17%"}}, "failed": {"refractive index": "an error in a change of 76%, against a bar of 3.5% and 18% for predicting no change"}}, "atoms_in_the_cell": {"C": 5, "H": 14, "Si": 88}, "density_g_per_cm3": 2.339, "youngs_modulus_gpa": 104.567, "mean_coordination": 4.022, "mean_bond_length_angstrom": 2.297, "formation_energy_ev_per_atom": 0.247, "pressure_gpa": 3.794, "bulk_modulus_gpa": 78.621, "shear_modulus_gpa": 40.9, "hse06_gap_between_levels_at_gamma_ev": 0.14, "failures": ["It gave no response to a field. Its gap in r²SCAN is under 0.25 eV, which is too narrow for a finite field."], "structure_from_the_learned_potential": {"cubic_cell_side_angstrom": 12.181, "positions_angstrom": {"C": [[6.888, 11.447, 3.11], [9.267, 1.396, 3.14], [2.173, 1.84, 6.258], [2.636, 3.635, 3.026], [4.522, 0.06, 5.138]], "H": [[3.197, 3.693, 3.959], [1.108, 1.743, 1.694], [1.057, 4.116, 7.401], [2.934, 2.607, 6.41], [4.958, 2.726, 5.273], [1.287, 2.34, 5.862], [2.478, 1.278, 3.699], [11.116, 2.015, 8.001], [2.624, 4.632, 2.579], [3.814, 5.091, 5.701], [1.61, 3.358, 3.261], [12.145, 3.931, 5.809], [11.617, 2.132, 4.367], [0.042, 9.775, 7.552]], "Si": [[9.996, 4.61, 11.876], [8.935, 3.413, 8.689], [10.29, 6.659, 6.25], [2.065, 8.769, 8.376], [10.795, 0.908, 4.144], [12.129, 11.371, 3.17], [6.582, 0.251, 11.738], [3.434, 0.135, 1.841], [1.227, 5.476, 7.962], [1.032, 10.858, 11.202], [2.698, 5.412, 11.652], [5.066, 7.709, 11.026], [6.327, 9.539, 6.844], [9.372, 8.411, 10.171], [4.356, 10.576, 6.023], [1.67, 7.259, 6.498], [7.486, 0.968, 3.566], [1.601, 10.727, 4.74], [7.718, 7.028, 1.297], [2.118, 1.902, 10.068], [7.752, 1.216, 6.019], [12.025, 10.014, 6.078], [12.114, 2.297, 0.975], [9.719, 11.168, 0.824], [3.792, 6.59, 5.684], [7.849, 11.888, 9.853], [10.543, 11.781, 6.121], [7.069, 8.737, 10.622], [1.445, 11.05, 1.366], [4.91, 5.773, 0.102], [5.415, 1.479, 5.952], [3.625, 9.509, 3.837], [4.852, 3.947, 8.86], [2.711, 9.065, 1.663], [11.699, 4.588, 1.294], [8.992, 3.269, 6.325], [3.198, 3.15, 11.79], [8.781, 3.246, 2.811], [3.054, 5.378, 9.338], [10.47, 4.665, 3.224], [2.718, 0.585, 4.987], [10.853, 3.644, 9.976], [11.674, 5.747, 9.474], [12.121, 1.92, 10.868], [6.588, 2.413, 0.218], [4.524, 11.701, 8.954], [4.983, 11.489, 3.452], [9.68, 10.751, 10.7], [8.314, 11.115, 6.152], [6.38, 10.319, 9.074], [1.735, 0.936, 7.831], [11.613, 0.608, 7.915], [7.247, 4.706, 5.659], [6.276, 5.402, 7.678], [6.93, 8.465, 4.839], [2.922, 11.986, 10.587], [8.328, 6.688, 5.073], [11.157, 7.938, 2.962], [10.811, 4.485, 5.5], [5.352, 3.822, 11.123], [12.068, 6.88, 1.107], [8.03, 5.496, 9.19], [6.664, 4.222, 3.43], [10.251, 10.043, 2.776], [4.943, 7.555, 3.901], [8.122, 10.279, 3.977], [9.835, 6.808, 8.498], [5.227, 1.685, 8.278], [9.279, 6.612, 2.977], [2.744, 10.929, 7.689], [5.244, 7.418, 7.305], [11.349, 7.423, 11.125], [8.508, 6.31, 11.373], [8.743, 2.93, 0.519], [5.797, 2.366, 2.43], [5.812, 6.082, 2.241], [4.513, 11.6, 12.126], [3.506, 2.44, 1.848], [11.505, 11.984, 10.103], [3.877, 7.53, 9.097], [10.04, 1.228, 1.394], [1.864, 7.458, 0.171], [7.473, 11.262, 1.33], [7.578, 1.549, 8.493], [6.936, 9.145, 0.748], [1.021, 8.682, 10.495], [11.945, 7.881, 5.218], [4.639, 9.351, 0.406]]}}, "structure_relaxed_by_dft": {"cubic_cell_side_angstrom": 12.181, "positions_angstrom": {"C": [[6.9, 11.44, 3.118], [9.274, 1.424, 3.129], [2.191, 1.851, 6.29], [2.635, 3.647, 3.029], [4.572, 0.082, 5.179]], "H": [[3.189, 3.675, 3.973], [1.107, 1.743, 1.679], [0.975, 4.102, 7.439], [2.938, 2.635, 6.453], [4.998, 2.776, 5.315], [1.291, 2.339, 5.893], [2.514, 1.27, 3.705], [11.11, 1.99, 8.002], [2.674, 4.65, 2.584], [3.812, 5.06, 5.699], [1.591, 3.403, 3.249], [0.001, 3.971, 5.767], [11.65, 2.224, 4.297], [12.167, 9.742, 7.525]], "Si": [[9.98, 4.591, 11.843], [8.95, 3.409, 8.661], [10.279, 6.683, 6.223], [2.047, 8.762, 8.333], [10.829, 0.985, 4.123], [12.135, 11.418, 3.159], [6.56, 0.223, 11.724], [3.435, 0.132, 1.861], [1.198, 5.468, 7.972], [1.021, 10.834, 11.192], [2.738, 5.406, 11.673], [5.055, 7.731, 11.002], [6.329, 9.485, 6.864], [9.351, 8.41, 10.184], [4.408, 10.582, 6.051], [1.664, 7.222, 6.468], [7.507, 0.948, 3.583], [1.611, 10.772, 4.748], [7.761, 7.004, 1.286], [2.114, 1.843, 10.086], [7.783, 1.24, 6.0], [12.033, 10.023, 6.049], [12.098, 2.305, 0.984], [9.721, 11.183, 0.82], [3.787, 6.562, 5.656], [7.849, 11.884, 9.847], [10.572, 11.817, 6.065], [7.046, 8.808, 10.672], [1.433, 11.037, 1.358], [4.95, 5.798, 0.079], [5.435, 1.519, 5.992], [3.621, 9.523, 3.892], [4.85, 3.955, 8.911], [2.675, 9.028, 1.725], [11.667, 4.588, 1.289], [9.018, 3.28, 6.311], [3.204, 3.135, 11.794], [8.751, 3.29, 2.77], [3.021, 5.371, 9.361], [10.447, 4.686, 3.219], [2.755, 0.614, 5.012], [10.858, 3.631, 9.954], [11.619, 5.765, 9.436], [12.114, 1.914, 10.878], [6.565, 2.368, 0.253], [4.523, 11.678, 8.978], [4.986, 11.491, 3.479], [9.675, 10.748, 10.704], [8.348, 11.146, 6.18], [6.39, 10.303, 9.062], [1.746, 0.917, 7.848], [11.63, 0.589, 7.908], [7.269, 4.698, 5.656], [6.241, 5.384, 7.654], [6.943, 8.487, 4.84], [2.942, 11.941, 10.635], [8.312, 6.696, 5.056], [11.196, 7.956, 2.928], [10.83, 4.502, 5.49], [5.376, 3.826, 11.159], [12.061, 6.878, 1.06], [8.009, 5.47, 9.142], [6.625, 4.208, 3.448], [10.267, 10.061, 2.777], [4.961, 7.576, 3.891], [8.161, 10.273, 3.989], [9.784, 6.839, 8.465], [5.195, 1.692, 8.307], [9.3, 6.65, 2.982], [2.758, 10.916, 7.66], [5.207, 7.402, 7.298], [11.347, 7.428, 11.089], [8.491, 6.284, 11.324], [8.724, 2.919, 0.481], [5.764, 2.326, 2.469], [5.834, 6.087, 2.239], [4.525, 11.532, 12.173], [3.47, 2.425, 1.841], [11.501, 11.979, 10.102], [3.844, 7.51, 9.09], [10.032, 1.24, 1.37], [1.879, 7.448, 0.157], [7.473, 11.237, 1.325], [7.558, 1.559, 8.508], [6.928, 9.106, 0.807], [1.041, 8.665, 10.467], [11.954, 7.88, 5.187], [4.616, 9.288, 0.472]]}}, "run_times": ["melt and quenches on learned NEPs in LAMMPS, and an anneal on PET-MAD-S 1.6, 6 runs (107 to 110 atoms): 2,586 to 2,745 s each on 4 vCPUs (Intel Xeon).", "r²SCAN+rVV10 relaxation in VASP, 6 runs (107 to 110 atoms): 412 to 1,382 s each on 16 vCPUs (AMD EPYC).", "r²SCAN response to a field in VASP, 3 runs (108 to 110 atoms): 2,146 to 4,926 s each on 16 vCPUs (AMD EPYC).", "r²SCAN+rVV10 force constants in VASP, 3 runs (108 to 110 atoms): 505 to 792 s each on 16 vCPUs (AMD EPYC, Intel Xeon).", "r²SCAN+rVV10 elastic constants in VASP, 6 runs (107 to 110 atoms): 598 to 3,311 s each on 16 vCPUs (AMD EPYC, Intel Xeon).", "HSE06 levels in VASP, 4 runs (107 to 110 atoms): 100 to 308 s each on 16 vCPUs (AMD EPYC).", "r²SCAN optical spectrum in VASP, 4 runs (107 to 110 atoms): 322 to 884 s each on 16 vCPUs (AMD EPYC, Intel Xeon).", "r²SCAN response to a field in VASP, with no result: 61 s on 16 vCPUs (Intel Xeon)."]}